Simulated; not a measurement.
{"formula": "Tl3AsS4", "space_group": "Pnma", "property": "relaxed structure and ground state", "method": {"name": "r²SCANh", "program": "dft", "in_general": "The crystal is relaxed with density functional theory in a plane-wave PAW code, using r²SCANh, a hybrid of r²SCAN with a tenth of exact exchange, with spin. DFT starts from a learned potential's guess (PET-MAD or PET-OMat) where that lies near the starting structure, and from the starting structure too where the guess goes far. A few collinear magnetic orders are tried wherever a moment survives, and the relaxation keeps the starting symmetry unless such an order lowers it. All this is at 0 K, for perfectly ordered crystals, without zero-point energy, spin–orbit coupling, a Hubbard U or long-range dispersion forces. Here r²SCAN relaxes each crystal first and searches its magnetic orders. r²SCANh then relaxes it again on a coarser k-mesh, and its energy is corrected to the usual mesh by the change that r²SCAN shows between the two. That leaves an error of about 2 meV per atom in an insulator, and up to 20 in a metal. Where both functionals give a crystal no moments and a gap of over 0.15 eV, and r²SCAN shows that the coarser mesh displaces its structure, that is corrected in the same way.", "caveats": ["Spin–orbit coupling, which is left out, may narrow this gap. In our tests on 202 insulators with thallium, pooled over methods from PBE and r²SCAN to hybrids and G₀W₀, it took 0.15 eV off the gap in the median, and up to 1.0."]}, "structure": {"cell": {"a": 9.05, "b": 10.982, "c": 9.209}, "sites": [["Tl", "4c", 0.1044, 0.25, 0.1094], ["Tl", "8d", 0.067, 0.5523, 0.3039], ["As", "4c", 0.2193, 0.25, 0.5268], ["S", "4c", 0.1941, 0.25, 0.763], ["S", "4c", 0.4998, 0.25, 0.0658], ["S", "8d", 0.1579, 0.589, 0.9652]], "relaxed_in": "r²SCANh", "starting_structure": "a measured one from the Crystallography Open Database", "before_relaxation": {"space_group": "Pnma", "cell": {"a": 8.894, "b": 10.855, "c": 9.079}, "sites": [["Tl", "4c", 0.1163, 0.25, 0.1094], ["Tl", "8d", 0.0612, 0.5494, 0.3042], ["As", "4c", 0.2193, 0.25, 0.5256], ["S", "4c", 0.194, 0.25, 0.7662], ["S", "4c", 0.496, 0.25, 0.068], ["S", "8d", 0.1557, 0.5869, 0.9646]]}}, "values": {"volume_Å3_per_atom": 28.6, "density_g_per_cm3": 5.92, "formation_energy_eV_per_atom": -0.399, "band_gap_eV": 2.52, "least_direct_gap_eV": 2.56, "magnetic_order": "none"}, "measured": ["Measured at an unlisted temperature: a = 8.894 Å, b = 10.855 Å and c = 9.079 Å (Wilson et al., American Mineralogist 78, 1096, 1993; COD 9001566). The relaxed volume is 4.4% larger. In the measured cell, the relaxed fractional coordinates put every atom within 0.11 Å of its measured place."], "notes_on_the_results": {"notes": ["Relaxed Tl₃AsS₄: space group Pnma, 32 atoms in the primitive cell, 28.60 Å³ per atom, 5.92 g/cm³", "Neighbours: Tl1 has 5 S at 3.04 to 3.60 Å and 2 Tl at 3.79 Å [2 more S at 3.98 Å]. Tl2 has 7 S at 3.09 to 3.58 Å and 1 Tl at 3.79 Å [1 more S at 4.29 Å]. As has 4 S (3 at 2.16 and 1 at 2.19 Å) [AsS₄ tetrahedron]. S1 has 1 As at 2.19 Å and 5 Tl (2 at 3.09, 2 at 3.27 and 1 at 3.29 Å). S2 has 1 As at 2.16 Å and 6 Tl at 3.14 to 3.60 Å. S3 has 1 As at 2.16 Å and 4 Tl at 3.04 to 3.56 Å. The shortest Tl–As distance is 3.70 Å.", "Formation energy: −0.399 eV per atom, from hcp Tl (space group P6_3/mmc), grey As (space group R-3m) and orthorhombic S₈ (space group Fddd).", "Magnetism: no moments.", "r²SCAN had relaxed the crystal to 28.54 Å³ per atom.", "Band gap (r²SCANh): 2.52 eV, indirect, from the zone-boundary point k = (0, 0, 0.5) to a point near k = (0.17, 0, 0). The least direct gap is 2.56 eV, at a point near k = (0, 0, 0.17). Spin–orbit coupling, which is left out, may narrow this gap. In our tests on 202 insulators with thallium, pooled over methods from PBE and r²SCAN to hybrids and G₀W₀, it took 0.15 eV off the gap in the median, and up to 1.0. On this structure r²SCAN's gap is 1.98 eV, and its least direct gap is 2.03 eV. Here k is in the reciprocal axes of the conventional cell."]}, "run_times": {"this_calculation": ["The learned potential PET-MAD, first guess at the structure, which DFT may not use (32 atoms): 12 s on 4 vCPUs (Intel Xeon).", "r²SCAN single point, 2 runs (32 atoms): 26 s (18 k-points, spin-polarised) and 27 s (54 k-points) on 16 vCPUs (Intel Xeon).", "r²SCAN single point (32 atoms, 8 k-points): 22 s on 4 vCPUs (AMD EPYC).", "r²SCAN relaxation, 2 runs (32 atoms): 17 s (54 k-points, 2 steps) and 19 s (18 k-points, 7 steps) on 16 vCPUs (AMD EPYC).", "r²SCANh relaxation (32 atoms, 8 k-points, 5 steps): 79 s on 32 vCPUs (AMD EPYC).", "r²SCAN single point with band energies, 3 runs (32 atoms, 3×3×3 k-mesh): from 15 s (bands at 31 k-points) to 49 s (bands at 49 k-points) on 16 vCPUs, summing to 82 s.", "r²SCANh single point with band energies (32 atoms, 8 k-points, bands at 2 k-points): 26 s on 32 vCPUs (AMD EPYC).", "Together these used 1.7 vCPU-hours."]}}